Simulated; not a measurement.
{"material": "amorphous Sr₀.₉Si₀.₁O₁.₁ on 4H-SiC", "family": "amorphous insulators on GaN and silicon carbide", "design": {"channel": "4H-SiC", "host": "Sr", "guest": "Si", "share": 0.1, "nitrogen": 0}, "what": "one cell of amorphous Sr₀.₉Si₀.₁O₁.₁", "formula": "Sr44O54Si5", "method": "Quenched from the melt with the learned potential PET-MAD, which also gave the vibrations, and relaxed with its cell in r²SCAN (our DFT code). The gap with vibrations is from one snapshot, so its difference from the gap at rest is noisy. A gap is at Γ. It passes over one filled level for every 20 anions, and up to as many empty ones that are spread over fewer than ten atoms. Our DFT code is version 0.2.0, and VASP is version 6.6.1, in our patched build r10. PET-MAD gives forces in two ways, as the gradient of its energy and by a quicker direct prediction, which needn't agree with it. This cell was quenched with the gradient, and the glasses in the method's own check against measurements with the direct forces. The optical permittivity is from r²SCAN in VASP.", "check_against_measurements": {"summary": "Barriers for holes were compared with 18 photoemission values from three groups, mostly of simple oxides on GaN. A change of insulator within one group's values was 0.63 eV off, against 1.03 eV for predicting no change, but among the metal oxides alone it was hardly better than predicting no change. Barriers for electrons failed the same check (1.6 eV off, no better than no change), and oxynitrides, the interface's own dipole and the other properties are unchecked.", "properties": {"barrier for holes": {"bar": "missed, with an error in a change of 0.63 eV, where 0.5 was allowed and predicting no change gives 1.03", "least_change_taken_as_resolved": "0.65 eV"}}, "failed": {"barrier for electrons": "an error in a change of 1.63 eV, against a bar of 0.50 and 1.60 for predicting no change"}}, "known_limit": "Against 12 measured cases on GaN and SiC, ten of this method's conduction edges were within about 0.8 eV, as often high as low. MgO's was about 3 eV too low, and that of an oxide of Al and Ti 1.5 eV too high. So a change in the barrier for electrons between insulators was no better than predicting none.", "caveats": ["By our own rule, a cell is partly crystallised if its cations' strongest Bragg peak is over half a perfect crystal's. Glassy ones have 0.15 to 0.4 of it, and some lie between.", "The hybrid's gaps of these glasses can miss those of real films by about 2 eV either way. Silica's is 9.9 eV against a measured 8.9 (Afanas'ev and Stesmans, 2000), and MgO's barriers on GaN are 2.3 eV for holes and 0.1 for electrons, against a measured 1.2 and 2.8 (Supardan and colleagues, 2019)."], "quench_ps": 13.8, "partly_crystallised": false, "density_g_cm3": 4.345, "optical_permittivity_zz": 3.247, "gap_ev": {"r2scan": 3.119, "hse06": 4.032, "dielectric_dependent_pbe0": 5.256, "dielectric_dependent_pbe0_with_vibrations": 4.952}, "cations": {"Si": {"anions_around": 4.0, "median_bond_angstrom": 1.642}, "Sr": {"anions_around": 5.545, "median_bond_angstrom": 2.532}}, "largest_force_left_ev_angstrom": 0.239, "structure_from_learned_potential": {"lattice_angstrom": [[12.377, 0.0, 0.0], [0.0, 12.377, 0.0], [0.0, 0.0, 12.377]], "sites_fractional": [["O", 0.9094, 0.3969, 0.6795], ["O", 0.4246, 0.2679, 0.7009], ["Sr", 0.01, 0.9616, 0.7327], ["O", 0.4507, 0.6247, 0.4917], ["Sr", 0.0892, 0.4847, 0.0402], ["Sr", 0.7542, 0.1596, 0.0967], ["O", 0.0503, 0.0264, 0.3479], ["Sr", 0.0979, 0.117, 0.5134], ["O", 0.1848, 0.3344, 0.607], ["O", 0.7527, 0.5589, 0.3202], ["Sr", 0.2948, 0.0561, 0.2689], ["O", 0.021, 0.1541, 0.7558], ["Sr", 0.5085, 0.8946, 0.9847], ["Sr", 0.7937, 0.8835, 0.0442], ["O", 0.7539, 0.5959, 0.8391], ["Sr", 0.2784, 0.2919, 0.024], ["Sr", 0.7124, 0.9836, 0.5658], ["Sr", 0.8223, 0.4151, 0.2026], ["O", 0.7762, 0.3986, 0.9061], ["Sr", 0.8187, 0.7289, 0.7125], ["Sr", 0.3675, 0.4415, 0.5891], ["Sr", 0.3366, 0.6227, 0.1201], ["Sr", 0.2675, 0.9632, 0.9994], ["Si", 0.445, 0.6517, 0.3611], ["O", 0.7636, 0.5471, 0.0517], ["O", 0.8743, 0.1372, 0.9591], ["O", 0.7327, 0.9962, 0.1878], ["O", 0.2575, 0.6032, 0.6797], ["O", 0.6607, 0.8141, 0.6311], ["O", 0.4899, 0.5686, 0.0208], ["Sr", 0.666, 0.2338, 0.3457], ["O", 0.0756, 0.7253, 0.357], ["O", 0.621, 0.2961, 0.1569], ["Sr", 0.2246, 0.6793, 0.4983], ["O", 0.9885, 0.5019, 0.2068], ["O", 0.5342, 0.7466, 0.3331], ["O", 0.9103, 0.0246, 0.5573], ["O", 0.3139, 0.3814, 0.8424], ["O", 0.6148, 0.0458, 0.9484], ["O", 0.0937, 0.2905, 0.9847], ["Sr", 0.8484, 0.0203, 0.3395], ["Sr", 0.9054, 0.6805, 0.2572], ["Sr", 0.616, 0.4764, 0.4454], ["Si", 0.3055, 0.9794, 0.5831], ["O", 0.1234, 0.9079, 0.8855], ["O", 0.4951, 0.2835, 0.9065], ["O", 0.08, 0.4964, 0.5023], ["Sr", 0.0665, 0.5314, 0.6985], ["O", 0.8321, 0.8268, 0.3928], ["Sr", 0.9939, 0.8409, 0.4895], ["Sr", 0.4892, 0.1534, 0.0728], ["O", 0.0289, 0.7447, 0.6683], ["O", 0.2904, 0.8482, 0.5671], ["Sr", 0.769, 0.0461, 0.8336], ["Sr", 0.0479, 0.2031, 0.241], ["O", 0.3056, 0.0543, 0.4735], ["O", 0.7467, 0.5779, 0.5788], ["Sr", 0.5757, 0.9292, 0.2686], ["Sr", 0.3872, 0.3724, 0.2859], ["Si", 0.1473, 0.3811, 0.4902], ["O", 0.9535, 0.8033, 0.1143], ["O", 0.1947, 0.648, 0.9665], ["Sr", 0.6932, 0.7183, 0.4592], ["Si", 0.8153, 0.5234, 0.9318], ["O", 0.3497, 0.2124, 0.1902], ["O", 0.4223, 0.9956, 0.6445], ["Sr", 0.2171, 0.2043, 0.758], ["O", 0.633, 0.7809, 0.0555], ["Sr", 0.5003, 0.1081, 0.7969], ["Sr", 0.6247, 0.63, 0.1757], ["O", 0.5046, 0.4571, 0.7722], ["Sr", 0.4873, 0.1604, 0.5333], ["O", 0.3219, 0.6769, 0.3213], ["O", 0.1518, 0.0412, 0.1299], ["O", 0.4233, 0.9695, 0.1418], ["Sr", 0.0186, 0.7509, 0.9409], ["Sr", 0.1459, 0.5411, 0.3031], ["O", 0.945, 0.5403, 0.9164], ["O", 0.6788, 0.1329, 0.6844], ["Sr", 0.6011, 0.4103, 0.0039], ["O", 0.8613, 0.8722, 0.8467], ["Sr", 0.3413, 0.5785, 0.8549], ["O", 0.0788, 0.2922, 0.4208], ["O", 0.4869, 0.5467, 0.2915], ["O", 0.2013, 0.0174, 0.6558], ["O", 0.7506, 0.3342, 0.4879], ["O", 0.2554, 0.4224, 0.425], ["Sr", 0.0866, 0.8812, 0.2245], ["Sr", 0.8528, 0.2171, 0.6092], ["Sr", 0.4727, 0.7889, 0.641], ["Sr", 0.5896, 0.6723, 0.8993], ["O", 0.6195, 0.0585, 0.4143], ["Si", 0.4369, 0.3477, 0.8069], ["Sr", 0.7173, 0.4407, 0.7103], ["O", 0.427, 0.7721, 0.833], ["O", 0.2524, 0.4593, 0.1511], ["Sr", 0.9427, 0.3032, 0.8594], ["Sr", 0.22, 0.7931, 0.7565], ["Sr", 0.0534, 0.0922, 0.9641], ["O", 0.4973, 0.3265, 0.4416], ["Sr", 0.8819, 0.472, 0.4871], ["O", 0.8584, 0.2173, 0.2527], ["O", 0.3289, 0.1167, 0.9146]]}, "structure_after_r2scan": {"lattice_angstrom": [[12.165, -0.382, -0.601], [-0.382, 12.455, 0.537], [-0.601, 0.537, 12.32]], "sites_fractional": [["O", 0.8967, 0.3796, 0.6775], ["O", 0.4412, 0.2532, 0.706], ["Sr", 0.049, 0.9514, 0.7853], ["O", 0.4126, 0.5917, 0.4708], ["Sr", 0.041, 0.4721, 0.0226], ["Sr", 0.7821, 0.233, 0.0319], ["O", 0.0213, 0.0017, 0.3839], ["Sr", 0.0877, 0.1054, 0.5266], ["O", 0.1605, 0.3012, 0.6238], ["O", 0.7498, 0.5947, 0.3355], ["Sr", 0.3606, 0.0712, 0.287], ["O", 0.1296, 0.1017, 0.876], ["Sr", 0.4599, 0.8915, 0.9666], ["Sr", 0.7625, 0.9353, 0.007], ["O", 0.7136, 0.583, 0.8542], ["Sr", 0.2544, 0.298, 0.0327], ["Sr", 0.7205, 0.9941, 0.4999], ["Sr", 0.8133, 0.4388, 0.2245], ["O", 0.8143, 0.4274, 0.9773], ["Sr", 0.8411, 0.7088, 0.7395], ["Sr", 0.3571, 0.425, 0.5846], ["Sr", 0.3069, 0.6002, 0.0921], ["Sr", 0.2508, 0.0042, 0.0182], ["Si", 0.4158, 0.6442, 0.345], ["O", 0.7487, 0.5977, 0.0635], ["O", 0.8471, 0.113, 0.8982], ["O", 0.6884, 0.0602, 0.119], ["O", 0.2607, 0.5678, 0.6702], ["O", 0.7005, 0.8387, 0.6235], ["O", 0.4803, 0.5791, 0.0237], ["Sr", 0.6043, 0.249, 0.3102], ["O", 0.0522, 0.7384, 0.3771], ["O", 0.6617, 0.3242, 0.1447], ["Sr", 0.2293, 0.6826, 0.5092], ["O", 0.9745, 0.562, 0.1863], ["O", 0.5142, 0.7393, 0.334], ["O", 0.926, 0.0503, 0.6234], ["O", 0.3901, 0.3368, 0.8926], ["O", 0.6149, 0.9198, 0.8496], ["O", 0.0617, 0.2965, 0.9697], ["Sr", 0.8601, 0.0238, 0.2562], ["Sr", 0.8842, 0.7189, 0.2503], ["Sr", 0.6082, 0.4798, 0.4451], ["Si", 0.3008, 0.9689, 0.5914], ["O", 0.1694, 0.8475, 0.9355], ["O", 0.5949, 0.2813, 0.8761], ["O", 0.077, 0.4822, 0.5072], ["Sr", 0.0814, 0.5188, 0.7167], ["O", 0.7868, 0.8664, 0.3773], ["Sr", 0.9697, 0.8426, 0.5016], ["Sr", 0.5136, 0.1547, 0.0644], ["O", 0.0272, 0.7135, 0.6672], ["O", 0.3137, 0.8417, 0.5799], ["Sr", 0.7843, 0.9903, 0.7525], ["Sr", 0.0916, 0.2402, 0.2669], ["O", 0.2888, 0.0467, 0.4772], ["O", 0.7358, 0.5697, 0.5924], ["Sr", 0.5832, 0.9185, 0.2391], ["Sr", 0.3549, 0.3765, 0.2967], ["Si", 0.1106, 0.3568, 0.5047], ["O", 0.9485, 0.8988, 0.1399], ["O", 0.1948, 0.5692, 0.9153], ["Sr", 0.6773, 0.7244, 0.4702], ["Si", 0.8048, 0.5571, 0.9596], ["O", 0.4074, 0.2397, 0.189], ["O", 0.412, 0.0136, 0.6658], ["Sr", 0.2809, 0.1457, 0.7651], ["O", 0.6178, 0.8131, 0.0858], ["Sr", 0.5654, 0.1031, 0.7941], ["Sr", 0.6044, 0.6422, 0.1844], ["O", 0.511, 0.4482, 0.7503], ["Sr", 0.4901, 0.1547, 0.5362], ["O", 0.2913, 0.676, 0.2956], ["O", 0.176, 0.0911, 0.1734], ["O", 0.4169, 0.9789, 0.1418], ["Sr", 0.0046, 0.7688, 0.0057], ["Sr", 0.1262, 0.5484, 0.3096], ["O", 0.9206, 0.6133, 0.9238], ["O", 0.6733, 0.1242, 0.6265], ["Sr", 0.59, 0.4341, 0.0012], ["O", 0.889, 0.8548, 0.8642], ["Sr", 0.3723, 0.549, 0.8384], ["O", 0.0091, 0.2797, 0.4508], ["O", 0.4525, 0.5486, 0.2731], ["O", 0.1943, 0.9829, 0.6607], ["O", 0.7511, 0.3581, 0.4129], ["O", 0.2063, 0.3641, 0.417], ["Sr", 0.117, 0.9094, 0.2739], ["Sr", 0.8358, 0.2392, 0.5575], ["Sr", 0.507, 0.8414, 0.6846], ["Sr", 0.6055, 0.7124, 0.9238], ["O", 0.564, 0.0629, 0.3787], ["Si", 0.4825, 0.3279, 0.806], ["Sr", 0.7229, 0.4337, 0.7439], ["O", 0.42, 0.748, 0.833], ["O", 0.2032, 0.4303, 0.1611], ["Sr", 0.9892, 0.2364, 0.8038], ["Sr", 0.2183, 0.7487, 0.7868], ["Sr", 0.0126, 0.1055, 0.036], ["O", 0.484, 0.329, 0.4463], ["Sr", 0.8759, 0.5052, 0.4977], ["O", 0.9246, 0.1985, 0.1755], ["O", 0.407, 0.0742, 0.9116]]}, "run_times": ["r²SCAN and HSE06 on the channel's crystal in our DFT code (8 atoms): 8 s on 16 vCPUs (Intel Xeon).", "melt and quench of the insulator on the channel with PET-MAD, 10 runs (277 atoms): 716 to 1,211 s each on 16 vCPUs (AMD EPYC).", "r²SCAN relaxation of the stack in our DFT code, 10 runs (373 atoms): 279 to 687 s each on 16 vCPUs (AMD EPYC, Intel Xeon).", "melt, quench and vibrations of the glass with PET-MAD, on its energy's gradient, 6 runs (103 atoms): 3,104 to 3,856 s each on 4 vCPUs (AMD EPYC).", "r²SCAN relaxation of the glass in our DFT code, 6 runs (103 atoms): 113 to 494 s each on 16 vCPUs (AMD EPYC).", "levels of the glass in our DFT code, once with HSE06 and twice with dielectric-dependent PBE0, 6 runs (103 atoms): 228 to 914 s each on 16 vCPUs (AMD EPYC, Intel Xeon)."]}